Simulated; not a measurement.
{"formula": "MgPaI6", "space_group": "C2/m", "property": "magnetic ordering temperature, exchange couplings and magnons", "method": {"name": "r²SCAN+rVV10 fit to collinear orders' energies, with a classical Monte Carlo", "program": "The DFT code and UppASD 6.0.2", "known_error": "Our tests had too few crystals with such spins to give its error."}, "notes": ["These values belong to the calculated collinear order, which may well not be the real one, and another order would have others.", "The couplings are from the energies of collinear orders, with the relaxed crystal held. 14 runs were made, in cells of up to 32 atoms. The k-meshes have 8 to 18 points.", "The Curie–Weiss temperature is much rougher than an ordering temperature, and can have the wrong sign where couplings compete.", "With the same couplings, quantum spins S would have mean-field and Curie–Weiss temperatures (S + 1)/S times as large as these classical ones.", "The remaining notes are on the crystal's structure and ground state.", "Few compounds of Pa have been made, so a missing competing phase is likelier than usual.", "A partly filled 5f shell has several states in r²SCAN, and a calculation can end in one that is up to 0.1 eV per atom above the lowest, with another gap and another ranking of the magnetic orders.", "r²SCAN puts the filled 5f levels of protactinium too high and the empty ones too low, so the real gap may be much wider than r²SCAN's, as it was by 1.5 to 2 eV in our tests of three dioxides.", "With spin–orbit coupling a gap in r²SCAN+rVV10 is usually too narrow, so it needn't be nearer the real one than the gap without.", "r²SCAN+rVV10 can choose the wrong magnetic order, or give one to a crystal that really has none."], "caution": "Some of these results are doubtful; see the notes after them.", "structure": {"cell": {"a": 7.326, "b": 12.808, "c": 7.331, "beta": 109.48}, "sites": [["Mg", "2a", 0, 0, 0], ["Pa", "2d", 0, 0.5, 0.5], ["I", "4i", 0.2514, 0, 0.7517], ["I", "8j", 0.2369, 0.1635, 0.2402]], "relaxed_in": "r²SCAN+rVV10", "starting_structure": "a calculated one from the Alexandria database"}, "values": {"curie_temperature_K": null}, "ground_state": {"method": "r²SCAN+rVV10", "program": "dft", "energy_above_hull_meV_per_atom": 33, "magnetic_order": "ferromagnetic", "kind_of_order_is_decided_in_this_method": false}, "notes_on_the_results": {"notes": ["The fit is too poor for any of the figures below to be given as a value. Such a misfit comes from couplings of more than two spins, from orbitals that are filled differently in different orders, or from longer couplings than could be fitted.", "They are fitted to E = −Σ J e·e over pairs of unit vectors, so a positive J favours parallel spins. There are 4 couplings, out to 8.5 Å, which take in those of longer bonds. Of the couplings, 3 are too small to tell from none, and taken as none. The fit misses the energies by 0.02 meV per spin, where those energies span 0.29 meV per spin. The spins are Pa 1.0 μB, by the orders' net moments. Spin–orbit coupling is left out, and the functional describes the f moments of Pa badly, so what follows may be far from the truth.", "The chief couplings in meV, each with the first atom's number of such neighbours: Pa–Pa −0.12 (2 at 8.46 Å).", "All of one atom's couplings add up to: Pa −0.24 meV.", "Cooled in UppASD, the model ends in a spiral or canted state, 0.24 meV per spin below this order. In that state the Pa–Pa pairs at 8.46 Å that are parallel in this order have a mean cosine of −1.00.", "In a classical Monte Carlo (UppASD) it is disordered even at a twenty-fifth of the 0.94 K of mean field, so no ordering temperature or magnons are given. Its couplings of over a twentieth of the strongest join the spins only into chains. The Curie–Weiss temperature is −0.94 K for these classical spins.", "The remaining notes are on the crystal's structure and ground state.", "The ground state's moments on protactinium are the spins alone, without the orbital moments that spin–orbit coupling brings. The real moments on protactinium, and their order, may be quite different, or they may vanish.", "The magnetic order is undecided, since the lowest states are too close to rank with confidence. The spins lie 7.3 Å or more apart and hardly couple, so they would be paramagnetic at all but the lowest temperatures."]}, "run_times": {"this_property": ["r²SCAN+rVV10 single point, 14 runs (spin-polarised): from 12 s (16 atoms, 16 k-points) to 40 s (32 atoms, 8 k-points) on 16 vCPUs (Intel Xeon), summing to 4.9 min.", "UppASD, classical Heisenberg Monte Carlo temperature scan with the model's ground state (1 spin and 1 coupling per cell, supercells of some thousands of spins): 14 s on 16 vCPUs (AMD EPYC).", "Together these used 82 vCPU-minutes."]}}